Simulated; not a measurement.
{"formula": "YPd2", "space_group": "Cmcm", "property": "orbital make-up of the electronic states", "method": {"name": "r²SCAN, with Löwdin's projections of the states", "program": "our DFT code", "known_error": "In our tests on 61 crystals, our DFT code and VASP agreed within 0.05 eV on a centre and 1 point on a share nine times in ten, but another choice of orbitals often changes a share by 10 to 60% of itself, and typically moves a centre by 0.1 eV, or by 0.3 for an early metal's d and 0.7 for a metal's p."}, "notes": ["Our DFT code projects the states on free atoms' orbitals, made orthogonal by Löwdin's method, and our own script averages over energy, so counts and shares are approximate.", "A shell's centre is the mean energy of the middle 80% of its filled states, over all its element's atoms, and its marks are the means around their 10% and 90% points. Its count includes its share of the bonds, so a formally empty shell has one too.", "Energies are from the Fermi level, and states are counted down to −12 eV, or −17 for Y 4d. A shell may have gaps between its marks, so its centre is a mean and needn't be a level. Weight in a distant band can pull a mark far out, and the centre too.", "Densities of states are of both spins, and are converged to about 5%, except beside narrow peaks and in dips. Those at the Fermi level are averaged over about 0.1 eV, so beside a steep edge they take in its tail.", "The rest of the states lies in shells that aren't named, such as most elements' outer s, or in no orbital, as between the atoms. Most metals' empty p shells aren't projected on, so their neighbours' counts and shares take in part of that weight.", "The d shell of Y is wide enough to take in part of the neighbours' states, so its weight in the filled states and at the Fermi level can be too high."], "values": {"filled_shells": {"Y 4d": {"electrons_per_atom": 1.9, "centre_eV": -2.67, "lower_mark_eV": -4.3, "upper_mark_eV": -0.4}, "Pd 4d": {"electrons_per_atom": 9.3, "centre_eV": -2.94, "lower_mark_eV": -4.2, "upper_mark_eV": -1.6}}, "states_at_the_fermi_level_per_eV_per_atom": 0.37, "mean_states_per_eV_per_atom_in_ranges_from_the_fermi_level": {"−1.5 to 0 eV": 0.55, "−0.3 to 0 eV": 0.39, "0 to 0.3 eV": 0.37, "0 to 1.5 eV": 0.44}, "shares_at_the_fermi_level_percent": {"Y 4d": 48, "Pd 4d": 20, "the rest": 32}, "states_at_the_fermi_level_per_eV_per_atom_of_its_element": {"Y 4d": 0.53, "Pd 4d": 0.11}}, "structure": {"cell": {"a": 3.883, "b": 13.5, "c": 4.297}, "sites": [["Y", "4c", 0, 0.1033, 0.25], ["Pd", "4c", 0, 0.4205, 0.25], ["Pd", "4c", 0, 0.7554, 0.25]], "relaxed_in": "r²SCAN", "starting_structure": "a calculated one from the Alexandria database"}, "ground_state": {"method": "r²SCAN", "program": "our DFT code", "energy_above_hull_meV_per_atom": 68, "magnetic_order": "none"}, "notes_on_the_results": {"notes": ["Within 1.5 eV of the Fermi level the density of states, per eV and atom and averaged over about 0.1 eV, is highest (1.03) at the lower end of that range. Within 1.5 eV of the Fermi level it is lowest (0.34) at +0.85 eV."]}, "run_times": {"this_property": ["Our DFT code, r²SCAN single point with density of states (6 atoms, 800 k-points, 4,860-point k-mesh for the density of states): 46 s on 16 vCPUs (Intel Xeon)."]}}